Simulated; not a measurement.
{"formula": "LaAl3", "space_group": "Cmcm", "property": "Bader charges", "method": {"name": "r²SCAN, with Bader's analysis of the density", "program": "our DFT code", "known_error": "In our tests on over 100 crystals, our DFT code's and VASP's mean charges of an element differed by 0.01 e in the median, and by about 0.3 e at most, in perchlorates, where our DFT code's match a calculation with all the electrons."}, "notes": ["A Bader charge is not an oxidation state: in a salt it's usually smaller, and in an alloy it also counts how the atoms share the space.", "Our own script averages the atoms' charges, and gives any maximum of the density on a bond between two like atoms of a non-metal or metalloid to those atoms.", "Electrons between the atoms, as in an electride, count as an atom's unless the density has a maximum there."], "caution": "Some of these results are doubtful; see the notes after them.", "structure": {"cell": {"a": 4.371, "b": 18.733, "c": 4.424}, "sites": [["La", "4c", 0, 0.1061, 0.25], ["Al", "4c", 0, 0.331, 0.25], ["Al", "4c", 0, 0.4675, 0.25], ["Al", "4c", 0, 0.7493, 0.25]], "relaxed_in": "r²SCAN", "starting_structure": "a calculated one from the Open Quantum Materials Database"}, "values": {"mean_charges_e": {"La": 1.33, "Al": null}, "mean_basin_volumes_Å3": {"La": 24.4, "Al": 21.1}, "electrons_outside_the_atoms_per_formula_unit": null}, "ground_state": {"method": "r²SCAN", "program": "our DFT code", "energy_above_hull_meV_per_atom": 9, "magnetic_order": "none"}, "notes_on_the_results": {"notes": ["The density has maxima away from the nuclei, whose 0.49 electrons per formula unit belong to no atom.", "Some are so faint that a small change of the density could remove them. Al has −0.28 e with them and about −0.44 without, so its charge is not settled.", "The basins leave out 3% of the cell, where the density is under 0.001 electrons per bohr³ or belongs to no atom.", "The remaining notes are on the crystal's structure and ground state.", "The crystal lies 9 meV per atom above another structure of this formula, one from the Materials Project in space group P6_3/mmc."]}, "run_times": {"this_property": ["Our DFT code, r²SCAN single point with Bader charges (8 atoms, 560 k-points): 29 s on 4 vCPUs (AMD EPYC)."]}}